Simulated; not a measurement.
{"material": "amorphous SiO₂/largely crystalline HfO₂ with an oxide layer of 75% Be and 25% Mg", "family": "dipole layers between amorphous silica and largely crystalline hafnia", "design": {"dopant": "Be", "codopant": "Mg", "share": 25}, "added_cations_1e14_per_cm2": {"Be": 5.44, "Mg": 1.81}, "method": "Learned potentials made this structure. NEP89 quenched the two films, and PET-MAD relaxed them, and then, with every mass set to 25 u, melted the middle of the stack at 5000 K, held it at 3200 K for 4.5 ps, cooled it to 1400 K in 9 ps and then to 100 K, and relaxed it. r²SCAN at 500 eV (PAW, Γ point, dipole correction) then relaxed it for up to 12 steps, towards 0.12 eV/Å. Atoms tagged 0 stayed where the potentials put them, and those tagged 2 moved as one body. The undoped stacks' and crystalline oxides' values were calculated beforehand in the DFT code, with the same PAW files. A threshold shift is the vacuum step of a blank, which is the same stack with a layer of HfO₂, less this stack's.", "check_against_measurements": "This method missed its check: for six elements, differences between mean shifts were 0.32 V off, where 0.25 was allowed and predicting no change gives 0.44. That supports a large change's direction, and not its size. The other quantities are unchecked. No measured shift was compared for Be.", "limits": "There is no silicon channel, gate metal or fixed charge, and the layer was put at the interface by hand. The potentials have no explicit long-range electrostatics. PET-MAD's energies favour large dipoles more than r²SCAN's do, so it probably exaggerates differences between layers. The slab's free faces can set its gap. The melt's height is fixed by an assumed volume for each oxide, which the added thickness mostly repeats.", "note": "This is one small glass. Its step scatters from glass to glass by 0.6 to 1.2 V, depending on the layer, so only the mean of many is a prediction. A state's shares are as the DFT code divides it among the atoms, and another division would give other shares.", "zero_of_the_shifts": "The blank only adds HfO₂ to HfO₂, which should shift nothing, yet its vacuum step lies 0.26 ± 0.05 V from that of the stack with no layer, for an unknown cause. So the zero of these shifts is unsure by about that much, and those from the blank were mostly more negative than the measured ones.", "threshold_shift_of_all_cells_V": {"mean": 0.016, "standard_error": 0.08, "cells": 127, "mean_from_the_stack_with_no_layer": 0.277}, "r2SCAN": {"vacuum_step_hafnia_less_silica_eV": -1.031, "slab_gap_eV": 4.412, "highest_filled_state_shares": {"O": 0.92, "Si": 0.01, "Hf": 0.01, "Be": 0.05, "Mg": 0.01}, "lowest_empty_state_shares": {"O": 0.4, "Si": 0.0, "Hf": 0.6, "Be": 0.0, "Mg": 0.0}, "threshold_shift_V": -0.235, "largest_force_left_eV_per_angstrom": 0.047, "dopants": {"Be": {"effective_coordination_number": 3.24, "oxygen_bond_angstrom": 1.572, "share_of_its_oxygens_on_Si": 0.44, "share_of_its_oxygens_on_Hf": 0.5}, "Mg": {"effective_coordination_number": 4.55, "oxygen_bond_angstrom": 2.042, "share_of_its_oxygens_on_Si": 0.7, "share_of_its_oxygens_on_Hf": 0.2}}, "Si_O_Si_bridges": 43, "oxygens_on_one_Si": 10, "O_O_bonds": 0}, "structure_from_the_learned_potentials": {"cell_angstrom": [10.5, 10.5, 28.0], "elements": "O O Si O O O O O O Si Si O Si Si Si O O O Si O O O Si O O O Si Si O O Si O O O Si O Si O O Si O O O O O Si O Si O Si Si O O Si Si Si O O O O O Si O O O O Si Si O O O O Hf O O Hf Hf O O Hf O O O Hf O O O O O O O O O Hf O O O Hf Hf O O Hf O Hf O O Hf O Hf O Hf O O O Hf O Hf Hf O O O O O Hf Hf O Hf Hf Hf Hf O O O O O O Hf O O O O Hf O O Be Mg Be O O O Be Be O Be Be O O Mg O O", "tags": "0111101110000010111110111110000101101110001000100110001101101110110101012112212111112221121122221122211112222121211112222211211211111122112222221111111111111111", "positions_angstrom": [[4.499, 5.243, 8.206], [1.756, 2.467, 10.029], [5.145, 2.733, 13.975], [6.975, 7.788, 13.499], [3.858, 7.97, 12.37], [5.368, 9.921, 8.036], [5.897, 1.311, 14.486], [9.37, 0.373, 10.27], [9.979, 6.229, 10.785], [0.792, 3.009, 8.856], [7.914, 2.068, 6.582], [8.447, 5.785, 8.715], [2.76, 0.124, 5.842], [0.438, 2.083, 6.072], [8.693, 6.74, 9.963], [2.792, 8.955, 5.428], [10.29, 7.146, 13.332], [8.938, 8.319, 9.536], [0.374, 7.098, 11.838], [7.478, 6.792, 11.049], [1.258, 1.252, 14.706], [0.823, 3.657, 5.687], [4.468, 8.231, 10.88], [5.92, 1.365, 10.008], [8.449, 9.104, 11.993], [7.84, 2.508, 11.187], [1.418, 2.387, 11.627], [3.788, 9.513, 8.229], [1.086, 4.467, 8.138], [6.609, 2.054, 5.577], [2.963, 7.455, 6.259], [4.829, 6.757, 10.262], [4.731, 3.863, 5.952], [5.523, 2.743, 12.38], [4.662, 5.199, 9.798], [4.02, 1.155, 5.423], [2.678, 5.039, 11.866], [1.814, 6.41, 11.77], [5.927, 8.914, 11.204], [8.201, 5.135, 7.258], [9.337, 1.757, 5.829], [6.716, 5.608, 6.689], [10.348, 2.081, 11.909], [8.079, 3.522, 7.286], [2.84, 0.066, 7.461], [6.01, 0.874, 8.452], [3.903, 5.255, 12.857], [5.057, 2.26, 6.11], [9.622, 5.495, 6.488], [9.277, 1.967, 10.702], [6.24, 2.703, 10.93], [3.342, 8.028, 7.736], [1.396, 0.926, 5.382], [5.08, 5.308, 6.677], [2.659, 1.189, 13.867], [0.314, 10.481, 15.076], [7.493, 1.018, 7.773], [2.293, 1.202, 12.281], [5.845, 4.116, 10.192], [1.676, 6.366, 6.276], [3.26, 4.681, 10.394], [7.121, 8.115, 11.921], [9.794, 2.954, 9.523], [4.261, 6.503, 5.879], [3.68, 9.247, 9.871], [0.381, 8.669, 11.237], [0.707, 5.04, 6.625], [9.486, 9.327, 10.704], [0.707, 1.94, 7.654], [1.726, 3.813, 12.307], [5.08, 1.998, 7.722], [8.929, 2.871, 15.199], [9.084, 4.706, 21.079], [7.261, 7.908, 17.014], [0.466, 2.568, 16.979], [3.833, 2.119, 22.185], [7.333, 2.12, 22.187], [5.626, 2.358, 18.745], [5.582, 6.068, 22.56], [0.379, 1.111, 18.438], [0.153, 10.36, 16.732], [5.56, 7.493, 18.732], [9.188, 7.494, 18.586], [9.001, 8.944, 17.213], [0.329, 8.842, 20.803], [9.086, 3.263, 22.609], [3.832, 8.841, 20.8], [4.583, 7.054, 14.663], [5.482, 5.034, 18.793], [3.837, 6.12, 20.601], [4.486, 0.33, 16.759], [2.054, 7.033, 14.983], [7.327, 8.84, 20.802], [9.077, 9.954, 21.087], [7.331, 6.121, 20.601], [9.078, 0.82, 22.559], [3.664, 8.309, 17.341], [0.262, 6.245, 18.541], [5.58, 9.958, 21.09], [7.337, 3.591, 20.793], [2.082, 3.261, 22.603], [7.775, 1.335, 15.258], [5.673, 10.276, 18.967], [5.634, 3.822, 17.081], [9.085, 4.965, 18.958], [0.333, 6.122, 20.6], [5.585, 4.708, 21.078], [5.582, 0.823, 22.566], [0.33, 7.365, 22.19], [9.149, 10.222, 18.943], [3.831, 7.366, 22.189], [2.107, 2.251, 18.774], [9.077, 8.509, 22.614], [7.42, 5.023, 16.975], [9.15, 3.706, 17.036], [1.827, 7.518, 18.62], [7.312, 6.375, 18.448], [0.331, 2.118, 22.183], [2.081, 6.066, 22.556], [3.835, 3.59, 20.791], [2.081, 0.819, 22.556], [0.329, 0.871, 20.6], [3.805, 2.873, 17.035], [7.339, 1.2, 18.559], [7.328, 7.365, 22.19], [3.548, 2.502, 14.174], [2.04, 3.771, 17.348], [2.081, 9.953, 21.084], [5.548, 9.066, 17.314], [3.774, 6.522, 18.499], [2.147, 10.203, 18.807], [9.1, 2.261, 18.557], [0.309, 5.053, 16.929], [7.574, 0.001, 16.876], [3.839, 0.871, 20.602], [2.081, 8.508, 22.612], [3.932, 1.283, 18.437], [2.09, 4.984, 18.956], [7.328, 0.871, 20.603], [0.333, 3.591, 20.789], [5.578, 8.512, 22.618], [2.085, 4.705, 21.078], [9.081, 6.068, 22.558], [5.584, 3.265, 22.604], [4.85, 0.093, 15.176], [8.932, 8.43, 13.989], [2.427, 8.844, 18.131], [5.729, 9.284, 15.272], [3.563, 10.411, 14.237], [5.643, 3.838, 15.011], [5.803, 7.982, 14.528], [3.346, 6.478, 15.521], [3.56, 5.482, 16.756], [4.228, 6.65, 13.219], [0.609, 7.579, 14.772], [0.984, 9.221, 14.352], [9.21, 10.48, 14.595], [2.846, 8.608, 14.02], [9.817, 7.894, 15.752], [7.18, 2.464, 16.896]]}, "structure_after_r2SCAN": {"cell_angstrom": [10.5, 10.5, 28.0], "elements": "O O Si O O O O O O Si Si O Si Si Si O O O Si O O O Si O O O Si Si O O Si O O O Si O Si O O Si O O O O O Si O Si O Si Si O O Si Si Si O O O O O Si O O O O Si Si O O O O Hf O O Hf Hf O O Hf O O O Hf O O O O O O O O O Hf O O O Hf Hf O O Hf O Hf O O Hf O Hf O Hf O O O Hf O Hf Hf O O O O O Hf Hf O Hf Hf Hf Hf O O O O O O Hf O O O O Hf O O Be Mg Be O O O Be Be O Be Be O O Mg O O", "tags": "0111101110000010111110111110000101101110001000100110001101101110110101012112212111112221121122221122211112222121211112222211211211111122112222221111111111111111", "positions_angstrom": [[4.499, 5.243, 8.206], [1.8, 2.506, 9.996], [5.352, 2.926, 13.932], [7.172, 7.908, 13.441], [3.95, 8.049, 12.347], [5.368, 9.921, 8.036], [6.135, 1.513, 14.42], [9.436, 0.427, 10.128], [10.058, 6.33, 10.728], [0.792, 3.009, 8.856], [7.914, 2.068, 6.582], [8.447, 5.785, 8.715], [2.76, 0.124, 5.842], [0.438, 2.083, 6.072], [8.753, 6.787, 9.909], [2.792, 8.955, 5.428], [10.539, 7.344, 13.212], [8.978, 8.353, 9.417], [0.532, 7.226, 11.688], [7.555, 6.855, 11.006], [1.478, 1.442, 14.621], [0.823, 3.657, 5.687], [4.548, 8.259, 10.854], [5.957, 1.406, 9.998], [8.578, 9.176, 11.863], [7.915, 2.482, 11.201], [1.5, 2.472, 11.601], [3.788, 9.513, 8.229], [1.086, 4.467, 8.138], [6.609, 2.054, 5.577], [2.963, 7.455, 6.259], [4.897, 6.778, 10.244], [4.731, 3.863, 5.952], [5.625, 2.915, 12.322], [4.77, 5.211, 9.786], [4.02, 1.155, 5.423], [2.739, 5.113, 11.845], [1.949, 6.5, 11.535], [6.011, 8.957, 11.15], [8.201, 5.135, 7.258], [9.337, 1.757, 5.829], [6.716, 5.608, 6.689], [10.455, 2.029, 11.87], [8.079, 3.522, 7.286], [2.84, 0.066, 7.461], [6.01, 0.874, 8.452], [3.87, 5.366, 12.936], [5.057, 2.26, 6.11], [9.622, 5.495, 6.488], [9.35, 1.974, 10.685], [6.336, 2.756, 10.881], [3.342, 8.028, 7.736], [1.396, 0.926, 5.382], [5.08, 5.308, 6.677], [2.892, 1.387, 13.816], [0.554, 10.652, 14.966], [7.493, 1.018, 7.773], [2.517, 1.396, 12.235], [6.011, 4.165, 10.098], [1.676, 6.366, 6.276], [3.446, 4.617, 10.471], [7.24, 8.196, 11.855], [9.814, 3.015, 9.537], [4.261, 6.503, 5.879], [3.71, 9.256, 9.866], [0.5, 8.766, 11.023], [0.707, 5.04, 6.625], [9.573, 9.382, 10.542], [0.707, 1.94, 7.654], [1.693, 3.94, 12.244], [5.08, 1.998, 7.722], [9.248, 3.004, 15.122], [9.426, 4.905, 20.991], [7.569, 8.089, 16.914], [0.807, 2.744, 16.894], [4.174, 2.318, 22.096], [7.674, 2.319, 22.098], [5.96, 2.561, 18.675], [5.923, 6.267, 22.471], [0.707, 1.295, 18.341], [0.434, 10.545, 16.625], [5.888, 7.695, 18.646], [9.522, 7.686, 18.475], [9.304, 9.137, 17.116], [0.67, 9.042, 20.715], [9.427, 3.463, 22.52], [4.174, 9.041, 20.712], [4.792, 7.222, 14.604], [5.808, 5.239, 18.698], [4.178, 6.319, 20.512], [4.802, 0.532, 16.685], [2.283, 7.225, 14.937], [7.668, 9.04, 20.713], [9.419, 10.154, 20.998], [7.672, 6.321, 20.512], [9.42, 1.019, 22.47], [3.987, 8.504, 17.251], [0.591, 6.43, 18.456], [5.922, 10.157, 21.001], [7.679, 3.791, 20.704], [2.423, 3.46, 22.514], [8.037, 1.521, 15.164], [6.013, 10.471, 18.879], [5.969, 4.005, 17.011], [9.418, 5.158, 18.87], [0.674, 6.322, 20.511], [5.927, 4.907, 20.989], [5.923, 1.022, 22.477], [0.671, 7.564, 22.101], [9.475, 10.417, 18.849], [4.173, 7.565, 22.101], [2.428, 2.451, 18.706], [9.418, 8.709, 22.525], [7.753, 5.204, 16.893], [9.494, 3.881, 16.934], [2.137, 7.721, 18.518], [7.642, 6.566, 18.354], [0.672, 2.318, 22.095], [2.422, 6.265, 22.467], [4.176, 3.789, 20.702], [2.422, 1.018, 22.468], [0.67, 1.07, 20.511], [4.139, 3.068, 16.974], [7.663, 1.392, 18.472], [7.669, 7.565, 22.102], [3.757, 2.705, 14.164], [2.371, 3.957, 17.275], [2.422, 10.152, 20.996], [5.868, 9.265, 17.228], [4.098, 6.724, 18.422], [2.486, 10.397, 18.707], [9.425, 2.45, 18.451], [0.634, 5.233, 16.848], [7.87, 0.185, 16.781], [4.18, 1.07, 20.514], [2.422, 8.708, 22.524], [4.254, 1.487, 18.362], [2.419, 5.181, 18.879], [7.67, 1.071, 20.514], [0.674, 3.79, 20.7], [5.919, 8.712, 22.53], [2.426, 4.904, 20.989], [9.423, 6.267, 22.469], [5.925, 3.465, 22.516], [5.122, 0.289, 15.101], [9.125, 8.564, 13.891], [2.743, 9.038, 18.025], [5.983, 9.461, 15.17], [3.814, 10.62, 14.189], [5.906, 4.038, 14.932], [6.018, 8.133, 14.46], [3.57, 6.665, 15.482], [3.833, 5.68, 16.693], [4.291, 6.756, 13.218], [0.862, 7.786, 14.649], [1.254, 9.416, 14.234], [9.452, 10.637, 14.492], [3.118, 8.809, 14.031], [10.082, 8.097, 15.631], [7.486, 2.644, 16.802]]}, "run_times": ["melt and quench of 2 cells with the learned potential PET-MAD, 64 runs (160 atoms): 1,995 to 9,053 s each on 4 vCPUs (AMD EPYC, Intel Xeon).", "r²SCAN relaxation, 128 runs (160 atoms): 138 to 1,126 s each on 16 vCPUs (AMD EPYC, Intel Xeon).", "HSE06 single point, 4 runs (160 atoms): 583 to 738 s each on 16 vCPUs (Intel Xeon)."]}